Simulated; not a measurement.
{"step": "Hf(cyclo[CCHCHCHCH])(NH)Cl* → Hf(cyclo[CCHCHCHCH])(NH)* + Cl*", "face": "HfN(100)", "about": "Part of a network of reactions for the thermal atomic layer deposition of HfN on itself. The slab was cut from the crystal at rev-vdW-DF2's lattice (a = 4.529 Å), and is 6.9 Å thick, with its lowest 50% of atoms held and Hf and N outermost. In rev-vdW-DF2 it had the lowest surface energy of 6 endings with the film's own formula, of 6 low-index faces that aren't polar, each in its smallest cell. In rev-vdW-DF2's tests of this slab with Cl, CO and an adatom, a finer k-mesh than the energies' moved an energy of adsorption by up to 0.02 eV (1.1%), a wider cell (where the site was the same) by 0.01 eV (0.6%), and more held layers by 0.07 eV (3.0%), where the percentages are of those energies' mean size. Its low work function can bring the program's warning of density in the vacuum, but 7.5 Å more vacuum moved the energies of NH₃, NH₂ and Br by at most 0.001 eV (0.1% of their binding). Vibrations are taken on a rigid slab, so by the reduced mass the stretch of a bond to one of its N, other than H's, can be a quarter or more too low.", "method": "Plane-wave PAW DFT in our DFT code. rev-vdW-DF2 made the structures and vibrations, from starts that learned potentials proposed, and r²SCAN+rVV10, optB88-vdW and RPBE are single points on those structures. optB88-vdW is close kin to rev-vdW-DF2, so their agreement shows little, and RPBE has no dispersion, so it binds large fragments too weakly. A star marks what is adsorbed. Each fragment is alone in its cell on a clean face, where a film that grows is crowded and rough. Energies are electronic, with no zero-point energy unless they say so. The slab is Hf40N40, with its lowest 40 atoms held, in a cell of 1.03 nm² by 25 Å, with a dipole correction. Its k-mesh is 2×2 shifted for structures and 3×3 for energies, which are extrapolated from a Gaussian smearing of 0.2 eV. Each energy had a search for lower electronic states. rev-vdW-DF2's also tested for a magnet, and the other methods have spin only where it found one. Wavenumbers are with the slab held still, so by the reduced mass the stretch of a bond to one of its atoms is too low, by up to about half where that atom is much the lighter. Reactants and products are each at their lowest found, and apart, from runs that aren't among those timed here. Atoms count as bonded within 1.22 times the sum of their covalent radii plus 0.1 Å, and hollows of different stacking aren't told apart.", "search": "The learned potential PET-MAD began 18 scans and 40 guesses with the bonds half made, and refined the lowest, which it also tried at 24 other places. Another learned potential climbed from 32 copies of the lowest tops. DFT tried 2 of the lowest paths, and a lower one may exist. Moves between sites and conformers are taken to be faster than the step. One calculator jumped between all these structures, which is the likely cause of any warning on its trajectory's energy.", "known_errors": ["Against 15 barriers of small molecules on Ru, Rh, Ir and NiAl, derived from measurements (three are those of functionals that match molecular beams, one of them RPBE), the mean absolute error was 0.41 eV (46% of the mean size) in rev-vdW-DF2, 0.50 (55%) in r²SCAN+rVV10, 0.35 (39%) in optB88-vdW and 0.16 (18%) in RPBE. On average rev-vdW-DF2 put the 7 from the gas 0.56 eV (77%) too low, the 5 splittings on the surface 0.29 eV (31%) too low and the 3 recombinations 0.28 eV (22%) too high. In rev-vdW-DF2, 29 differences between them of over 0.2 eV (0.87 on average) were 58% off, and 86% had the right sign. So rev-vdW-DF2 missed our pass mark (0.2 eV and 25%, with differences under 50% off and 85% right in sign). RPBE met it. Trends between faces are barely tested. No measured case had a halogen, a precursor or a large ligand, or was on Mo or a silicide.", "In all 26 whole reactions that were checked against tabulated enthalpies (of metal halides, carbonyls and RuO₄), all four methods put the way from the gaseous precursor to the film too far uphill, by a mean 1.6 to 1.9 eV a molecule (47% to 57% of the mean size). Their spread doesn't show this error, and how it's shared among the steps is unknown.", "A random 162 steps were searched again on PET-MAD alone, about three times as hard and from another seed. In rev-vdW-DF2 its top was over 0.1 eV lower (about 14% of a typical barrier) in 24, and that much higher in 11. Only 10 of the lower ones were converged saddles that lead to the products, and those were at most 0.5 eV lower.", "As a test of the program alone, VASP made r²SCAN+rVV10 single points on the same structures for 1099 steps of smaller fragments without spin. Its barriers differed from our DFT code's by a mean 0.004 eV (0.6% of their mean size), and by at most 0.03."], "outcome": "The top is a saddle that was converged on DFT's forces, with a negative curvature along its mode. DFT relaxations from its two sides gave the structures before and after it. Those could stop at 0.05 eV/Å, so either may be a shelf and no true minimum.", "top_above_the_reactants_eV": {"rev-vdW-DF2": 1.0, "r²SCAN+rVV10": 0.87, "optB88-vdW": 0.93, "RPBE": 0.9, "range": "0.13 eV, 14% of their mean size (0.13 eV without RPBE)"}, "reaction_energy_eV": {"rev-vdW-DF2": 0.61, "r²SCAN+rVV10": 0.49, "optB88-vdW": 0.52, "RPBE": 0.32, "range": "0.29 eV, 60% of their mean size (0.12 eV without RPBE)", "signs": "agree"}, "rates": {"about": "By transition-state theory, at kT/h over the highest in free energy of the top and the two sides, with no tunnelling, diffusion or count of equivalent paths. Where two fragments meet, a constant is per site, and is to be multiplied by both coverages. The adsorbate's atoms vibrate harmonically on a rigid slab, with imaginary modes and those under 50 cm⁻¹ raised to that, which understates the entropy of what is loosely bound.", "°C": [200, 300, 400], "forward": {"rev-vdW-DF2_zero_point_change_to_the_top_eV": -0.02, "rev-vdW-DF2_prefactor_over_the_top_at_300_°C_per_s": "7.5e+12", "log10_rate_constant_per_s": {"rev-vdW-DF2": [2.3, 4.2, 5.5], "r²SCAN+rVV10": [3.8, 5.4, 6.5], "optB88-vdW": [3.1, 4.8, 6.1], "RPBE": [3.5, 5.2, 6.3], "range": [1.5, 1.2, 1.0], "range_without_RPBE": [1.5, 1.2, 1.0]}}, "backward": {"rev-vdW-DF2_zero_point_change_to_the_top_eV": 0.0, "rev-vdW-DF2_prefactor_over_the_top_at_300_°C_per_s": "1.1e+12", "log10_rate_constant_per_s": {"rev-vdW-DF2": [7.8, 8.6, 9.1], "r²SCAN+rVV10": [8.0, 8.7, 9.2], "optB88-vdW": [7.6, 8.4, 8.9], "RPBE": [5.9, 7.0, 7.7], "range": [2.1, 1.7, 1.5], "range_without_RPBE": [0.4, 0.3, 0.3]}}}, "in_rev-vdW-DF2": {"apart": {"Hf(cyclo[CCHCHCHCH])(NH)Cl*": "Hf to 4 Hf and 1 N; C to 1 Hf; Cl to 1 Hf; N to 1 Hf", "Hf(cyclo[CCHCHCHCH])(NH)*": "Hf to 4 Hf and 1 N; C to 1 Hf; N to 1 Hf", "Cl*": "Cl to 1 Hf"}, "along_the_path": {"before": {"eV_against_the_top_on_the_structures_mesh": -0.86, "parting_Hf1–Cl11_Å": 2.5, "bonded": "Hf to 4 Hf and 1 N; C to 1 Hf; Cl to 1 Hf; N to 1 Hf"}, "top": {"eV_against_the_top_on_the_structures_mesh": 0.0, "parting_Hf1–Cl11_Å": 3.4, "bonded": "Hf to 4 Hf and 1 N; C to 1 Hf; Cl to 2 Hf; N to 1 Hf"}, "after": {"eV_against_the_top_on_the_structures_mesh": -0.26, "parting_Hf1–Cl11_Å": 4.9, "bonded": "Hf to 4 Hf and 1 N; C to 1 Hf; Cl to 1 Hf; N to 1 Hf"}}, "at_the_top": {"bonds_to_the_slab_Å": {"Hf1–N(s)": [2.15], "Hf1–Hf(s)": [3.07, 3.2, 3.28, 3.3], "C2–Hf(s)": [2.28], "Cl11–Hf(s)": [2.63, 3.02], "N12–Hf(s)": [2.12]}, "own_bonds_Å": {"Hf1–C2": 2.42, "Hf1–C3": 2.45, "C2–C3": 1.44, "Hf1–C5": 2.54, "C3–C5": 1.42, "Hf1–C7": 2.55, "C5–C7": 1.42, "Hf1–C9": 2.47, "C2–C9": 1.45, "C7–C9": 1.42, "Hf1–N12": 2.0}, "bader_charge_e": -1.3, "bader_charges_e": {"Hf1": 1.75, "C2": -0.57, "C3": -0.2, "C5": -0.17, "C7": -0.18, "C9": -0.2, "Cl11": -0.73, "N12": -1.48}, "work_function_eV": {"clean": 2.87, "with_it": 3.71}, "d_band_centre_of_the_bonded_atoms_when_clean_eV": 1.44, "moment_of_the_cell_μB": 0.88, "largest_move_of_a_slab_atom_Å": 0.25, "wavenumbers_cm-1": "67i 48 71 87 118 135 142 170 186 216 248 307 349 387 417 570 593 626 661 777 780 826 840 843 860 1010 1014 1043 1103 1139 1259 1320 1373 1396 3098 3100 3115 3129 3443", "structure_Å": "Hf1 0.00 0.00 2.21; C2 -1.06 -2.17 2.36; C3 0.14 -2.25 3.16; H4 1.03 -2.83 2.89; C5 0.04 -1.42 4.31; H6 0.80 -1.29 5.08; C7 -1.24 -0.81 4.28; H8 -1.64 -0.13 5.03; C9 -1.91 -1.27 3.11; H10 -2.92 -0.97 2.82; Cl11 3.30 -0.83 2.32; N12 0.89 1.80 2.20; H13 1.32 2.49 2.82; Hf(s) -1.03 -2.27 0.08; Hf(s) 1.06 1.95 0.09; Hf(s) -2.09 0.87 -0.05; Hf(s) 2.13 -1.21 -0.01; N(s) 0.03 -0.16 0.06; Hf(s) 5.03 -0.19 -0.07"}}, "run_times": ["a search for a fragment's poses with the learned potential PET-MAD (93 atoms): 759 s on 16 vCPUs (AMD EPYC).", "a search for a step's saddles with the learned potential PET-MAD (93 atoms): 1,379 s on 16 vCPUs (Intel Xeon).", "rev-vdW-DF2 search for a saddle and its ends in our DFT code, with the learned potential PET-MAD choosing the steps (93 atoms): 3,625 s on 16 vCPUs (Intel Xeon).", "rev-vdW-DF2 relaxation of a slab in our DFT code (80 atoms): 41 s on 16 vCPUs (AMD EPYC).", "rev-vdW-DF2 single point on a slab in our DFT code, with a search for lower electronic states, 3 runs (80 to 93 atoms): 50 to 641 s each on 16 vCPUs (AMD EPYC, Intel Xeon).", "r²SCAN+rVV10 single point on a slab in our DFT code, with a search for lower electronic states, 2 runs (80 to 93 atoms): 185 to 1,341 s each on 16 vCPUs (AMD EPYC, Intel Xeon).", "optB88-vdW single point on a slab in our DFT code, with a search for lower electronic states, 2 runs (80 to 93 atoms): 68 to 544 s each on 16 vCPUs (AMD EPYC).", "RPBE single point on a slab in our DFT code, with a search for lower electronic states, 2 runs (80 to 93 atoms): 60 to 540 s each on 16 vCPUs (AMD EPYC).", "searches for saddles and their ends with a learned potential, and not DFT (93 atoms): 31 s on one shared H100.", "rev-vdW-DF2 force constants of an adsorbate by finite differences in our DFT code, 3 runs (93 atoms): 940 to 2,561 s each on 16 vCPUs (AMD EPYC, Intel Xeon)."]}